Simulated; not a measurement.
{"formula": "ScAlCO", "space_group": "P6_3mc", "property": "point defect", "of": {"defect": "Zr on Sc's site"}, "method": {"name": "HSE06 supercell at one k-point, with the atoms held where r²SCAN left them after a search in PBEsol, and corrected for its size", "program": "VASP 6.6.1, with our DFT code for the band gap and the permittivities, and pydefect 0.10.1 for the correction"}, "notes": ["Charges from +1 to −3 were calculated, in a supercell of 72 atoms whose images lie 9.7 Å apart. There, at one mean-value k-point, away from Γ, VASP relaxed 18 defect structures with PBEsol, and then, with r²SCAN, the best at each charge that the defect held. A relaxation stops, often at its first step in the second functional, once it is predicted to gain under 4 meV more in the first or 8 meV in the second, and that gain is counted. One that runs out of steps may have up to 50 meV left. The size correction (after Kumagai and Oba) uses a static permittivity of 13 to 22 by axis.", "VASP then ran HSE06 on four of the defect's structures and on the perfect cell, with the atoms held. Those are the states that were stable in r²SCAN or might become so, with any other spin that lay lowest in PBEsol but that neither of the two could hold, and the hybrid hasn't tested any other charge. The valence-band top is the perfect cell's highest level, moved by r²SCAN's step from its k-point to the true top, and the gap of 2.2 eV is HSE06's by our DFT code.", "Only the nearest neighbours are listed, so longer bonds may be left out.", "The remaining notes are on the crystal's structure and ground state.", "The gap in r²SCAN is typically 20 to 30% too narrow, by our tests."], "caution": "Some of these results are doubtful; see the notes after them.", "values": {"host_band_gap_eV": 2.17, "stable_charges": [1, 0], "transition_levels": [{"charges": "+1/0", "above_valence_band_eV": 1.98, "below_conduction_band_eV": 0.19}]}, "structure": {"cell": {"a": 3.245, "c": 10.177}, "sites": [["Sc", "2b", "1/3", "2/3", 0], ["Al", "2a", 0, 0, 0.2167], ["C", "2b", "1/3", "2/3", 0.6381], ["O", "2a", 0, 0, 0.3932]], "relaxed_in": "r²SCAN", "starting_structure": "a calculated one from the Materials Project"}, "ground_state": {"method": "r²SCAN", "program": "our DFT code", "energy_above_hull_meV_per_atom": 0, "magnetic_order": "none"}, "notes_on_the_results": {"notes": ["As the Fermi level rises through the gap, the defect's charge goes from +1 to 0. (+1/0) lies 1.98 eV above the valence-band top and 0.19 eV below the conduction-band bottom. No negative state was found to be stable in the gap (though the crossing (0/−1) lies only 0.13 eV inside the conduction band).", "Counting from the valence-band top, the study from r²SCAN's energies, in the same gap, has (+1/0) at 1.81 eV.", "At a charge of +1, it has 3 O at 2.20 Å and 3 C at 2.27 Å, where Sc had 3 O at 2.17 Å and 3 C at 2.34 Å. At a charge of 0, with one unpaired electron and 56% of the atoms' spin on one Zr and two Sc, it has 3 O at 2.19 to 2.23 Å and 3 C at 2.29 Å, where Sc had 3 O at 2.17 Å and 3 C at 2.34 Å.", "Where Zr has a partly filled d or f shell, its levels are less sure, since its structures and spins come from semilocal functionals, and a hybrid too can misplace such a shell. At a charge of −1 the extra electrons spread widely from each of the search's usual starting structures that settled in PBEsol, whose conduction band lies too low. So four distorted starting structures were relaxed again at a k-point where that band lies 0.30 eV higher. None gave a settled structure with those electrons localised in the gap. A DX centre isn't ruled out."], "on_the_method": {"known_error": "Twenty donors' levels were 0.13 eV from measured ones on average, but the eight deeper than 0.1 eV were 0.3 off and the worst 1.2."}}, "run_times": {"this_property": ["Our DFT code, r²SCAN single point (8 atoms, 147 k-points): 4 s on 4 vCPUs (Intel Xeon 6975P-C).", "Our DFT code, HSE06 single point with band energies (8 atoms, 147 k-points, bands at 2 k-points): 23 s on 16 vCPUs (AMD EPYC).", "Our DFT code, r²SCAN single point with band energies (8 atoms, 243 k-points, bands at 4 k-points): 5 s on 4 vCPUs (AMD EPYC).", "Our DFT code, r²SCAN DFPT Γ-point phonons, permittivity and Born charges with their ground state (8 atoms, 243 k-points, 576-point k-mesh for the density and further k-points of its own for the field's response): 21 s on 16 vCPUs (AMD EPYC).", "pydefect, finite-size charge corrections, 25 runs: 2 to 4 s each on 4 vCPUs, summing to 71 s.", "Its runs, timed or not, include those on the perfect crystal, and the semilocal search for the defect's structures."]}}